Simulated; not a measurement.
{"title": "Pt dissolved in NiAl", "series": ["Guests in NiAl, on the Al site", "Guests in NiAl, on the Ni site", "Pt in intermetallic compounds, on a host atom's site"], "method": "Plane-wave PAW DFT in our DFT code, in a neutral periodic cell of the ideal crystal, of fixed size, at 0 K, with no zero-point energy or spin–orbit coupling. The learned potential PET-OMat-S 1.0 proposed starting structures, and gives none of the values. r²SCAN relaxed them with quicker settings: a 2×2×2 k-mesh, a smearing of 0.2 eV, coarser grids, larger cores for a host's late metals, and plane waves that fade out around 390 eV. r²SCAN's energies are single points at those structures, on a 6×6×6 mesh (interpolated from a coarser one) with that cutoff at 570 eV and a search for lower electronic and magnetic states, and are extrapolated from a smearing of 0.1 eV to none. PBEsol, RPBE and optB86b-vdW gave single points on the coarse mesh, with spin only where r²SCAN has moments and with those structures stretched to each one's own lattice, and take r²SCAN's correction for the mesh.", "definitions": "A solution energy is that of putting one guest atom in the crystal, and is positive where that costs energy. The guest comes from face-centred cubic Pt. A removed host atom goes to a reservoir at either of two limits. Each is where the host meets that pure element (face-centred cubic Ni; face-centred cubic Al) or, if that comes first, where the other element's vacancies cost nothing. Each method has its own limits, which are named as in r²SCAN. These are outer bounds, which ignore antisites, the host's other compounds and any that the guest would form. A relaxation volume is by how much the defect would swell a free crystal, from the cell's pressure. The strain energy is roughly what that swelling would take off the solution energy, and hasn't been taken off. A route's highest saddle includes the making of any vacancy, and so is its activation energy in equilibrium, along its easiest direction. Routes and sites that aren't listed aren't compared, and may be lower.", "known_errors": "These solution energies haven't been checked against measurements. In compounds, activation energies were on average 51% off the measured ones, and 9 of 10 were too high. That misses our mark for the values. In tests, a final mesh 1.6 times as dense moved 9 solution energies by 0.03 eV on average (0.9% of their size, and 0.06 eV at most). Cells of twice the size moved 15 solution energies by 0.05 eV on average (1.4% of their size, and 0.19 eV at most). VASP in our DFT code's place moved 9 solution energies by 0.01 eV on average (0.3% of their size, and 0.03 eV at most).", "doubts": ["Some of these results are doubtful; see the notes after them."], "host": {"name": "NiAl", "structure": "CsCl type", "space_group": "Pm-3m (221)", "r²SCAN lattice constants, Å": [2.864, 2.864, 2.864], "r²SCAN bulk modulus, GPa": 176, "supercell": "108 sites, at least 12.15 Å from their images", "formation energy, eV per atom": {"r²SCAN": -0.67, "PBEsol": -0.67, "RPBE": -0.64, "optB86b-vdW": -0.66}, "r²SCAN mean Bader charges, e": {"Ni": -1.94, "Al": 1.94}, "r²SCAN chemical potentials, in eV from the pure elements'": {"Ni-rich": {"Ni": 0.0, "Al": -1.34}, "Al-rich (where Ni vacancies cost nothing)": {"Ni": -1.06, "Al": -0.29}}}, "sites": {"on the Ni site": {"solution energy, eV": {"against pure Ni": {"r²SCAN": -0.57, "PBEsol": -0.47, "RPBE": -0.53, "optB86b-vdW": -0.47}, "Ni-rich": {"r²SCAN": -0.57, "PBEsol": -0.47, "RPBE": -0.53, "optB86b-vdW": -0.47}, "Al-rich (where Ni vacancies cost nothing)": {"r²SCAN": -1.62, "PBEsol": -1.59, "RPBE": -1.57, "optB86b-vdW": -1.53}}, "agreement": "r²SCAN, PBEsol, RPBE and optB86b-vdW put its value against pure Ni from -0.57 to -0.47 eV, a spread of 18% of r²SCAN's value.", "in r²SCAN": {"guest's nearest atoms' distances, Å": {"Al": [2.55, 2.55, 2.55, 2.55, 2.55, 2.55, 2.55, 2.55], "Ni": [2.86, 2.86, 2.86, 2.86, 2.86, 2.86]}, "guest's Bader charge, e": -3.08, "guest's Bader volume, Å³": 25.4, "guest's moment, μB": 0.0, "relaxation volume, Å³": 6.0, "those distances in the perfect crystal, Å": {"Al": [2.48, 2.48, 2.48, 2.48, 2.48, 2.48, 2.48, 2.48], "Ni": [2.86, 2.86, 2.86, 2.86, 2.86, 2.86]}, "guest's distance from the site, Å": 0.0, "largest move of a host atom, Å": 0.07, "strain energy of the fixed cell, eV": 0.02, "atoms around the guest (x y z from it, Å)": "Al -1.47 -1.47 1.47; Al 1.47 -1.47 1.47; Al -1.47 -1.47 -1.47; Al 1.47 1.47 1.47; Al -1.47 1.47 -1.47; Al 1.47 -1.47 -1.47; Al -1.47 1.48 1.47; Al 1.47 1.48 -1.47; Ni -2.86 0.00 0.00; Ni 2.86 0.00 0.00; Ni 0.00 0.00 -2.86; Ni 0.00 2.86 0.00; Ni 0.00 -2.86 0.00; Ni 0.00 0.00 2.86"}}, "on the Al site": {"solution energy, eV": {"against pure Al": {"r²SCAN": 0.76, "PBEsol": 0.69, "RPBE": 0.64, "optB86b-vdW": 0.67}, "Ni-rich": {"r²SCAN": -0.58, "PBEsol": -0.65, "RPBE": -0.63, "optB86b-vdW": -0.64}, "Al-rich (where Ni vacancies cost nothing)": {"r²SCAN": 0.48, "PBEsol": 0.47, "RPBE": 0.41, "optB86b-vdW": 0.42}}, "agreement": "r²SCAN, PBEsol, RPBE and optB86b-vdW put its value against pure Al from 0.64 to 0.76 eV, a spread of 16% of r²SCAN's value.", "in r²SCAN": {"guest's nearest atoms' distances, Å": {"Ni": [2.6, 2.6, 2.6, 2.6, 2.6, 2.6, 2.6, 2.6], "Al": [2.78, 2.78, 2.78, 2.78, 2.79, 2.79]}, "guest's Bader charge, e": -1.49, "guest's Bader volume, Å³": 19.9, "guest's moment, μB": 0.0, "relaxation volume, Å³": 2.8, "those distances in the perfect crystal, Å": {"Ni": [2.48, 2.48, 2.48, 2.48, 2.48, 2.48, 2.48, 2.48], "Al": [2.86, 2.86, 2.86, 2.86, 2.86, 2.86]}, "guest's distance from the site, Å": 0.0, "largest move of a host atom, Å": 0.12, "strain energy of the fixed cell, eV": 0.0, "atoms around the guest (x y z from it, Å)": "Ni -1.50 -1.50 1.50; Ni 1.50 1.50 1.50; Ni 1.50 1.50 -1.50; Ni -1.50 -1.50 -1.50; Ni 1.50 -1.50 1.50; Ni -1.50 1.50 1.50; Ni 1.50 -1.50 -1.50; Ni -1.50 1.50 -1.50; Al 0.00 0.00 2.78; Al 0.00 0.00 -2.78; Al 0.00 2.78 0.00; Al 0.00 -2.78 0.00; Al -2.79 0.00 0.00; Al 2.79 0.00 0.00"}}}, "compared": {"Ni-rich": {"lowest of these sites": {"r²SCAN": "Al site", "PBEsol": "Al site", "RPBE": "Al site", "optB86b-vdW": "Al site"}, "each route's highest saddle over the guest on its lowest site, eV": {"by Ni vacancies": {"r²SCAN": 4.02, "PBEsol": 4.13, "RPBE": 3.67, "optB86b-vdW": 3.88}, "by Al vacancies": {"r²SCAN": 2.98, "PBEsol": 2.84, "RPBE": 2.49, "optB86b-vdW": 2.59}}, "lowest of these routes": {"r²SCAN": "by Al vacancies", "PBEsol": "by Al vacancies", "RPBE": "by Al vacancies", "optB86b-vdW": "by Al vacancies"}}, "Al-rich (where Ni vacancies cost nothing)": {"lowest of these sites": {"r²SCAN": "Ni site", "PBEsol": "Ni site", "RPBE": "Ni site", "optB86b-vdW": "Ni site"}, "each route's highest saddle over the guest on its lowest site, or in a pair with a vacancy where that lies lower, eV": {"by Ni vacancies": {"r²SCAN": 3.08, "PBEsol": 2.93, "RPBE": 2.64, "optB86b-vdW": 2.75}, "by Al vacancies": {"r²SCAN": 6.27, "PBEsol": 6.11, "RPBE": 5.62, "optB86b-vdW": 5.72}}, "such a pair's depth under the lowest site, with its vacancy paid for and with no clusters, eV": {"on Ni sites": {"r²SCAN": 0.13, "PBEsol": 0.1, "RPBE": 0.11, "optB86b-vdW": 0.1}}, "lowest of these routes": {"r²SCAN": "by Ni vacancies", "PBEsol": "by Ni vacancies", "RPBE": "by Ni vacancies", "optB86b-vdW": "by Ni vacancies"}}}, "notes_on_the_results": {"doubts": ["The route by Al vacancies has doubts, which its own record lists."]}, "run_times": ["r²SCAN relaxation of the perfect supercell, in our DFT code (108 atoms): 32 s on 16 vCPUs (AMD EPYC).", "r²SCAN single points at the full cutoff, on the fine mesh with a search for lower electronic states, and on the coarse mesh, in our DFT code, 3 runs (108 atoms): 547 to 1,065 s each on 32 vCPUs (AMD EPYC).", "single points in PBEsol, RPBE, optB86b-vdW, in our DFT code, 3 runs (108 atoms): 159 to 251 s each on 8 vCPUs (AMD EPYC, Intel Xeon).", "relaxations of a reference crystal or molecule in each functional, in our DFT code, 8 runs (1 to 4 atoms): 8 to 22 s each on 8 vCPUs (AMD EPYC).", "a search for single sites' forms with the learned potential PET-OMat-S 1.0, which only proposes structures, 2 runs (108 atoms): 53 to 89 s each on 4 vCPUs (AMD EPYC).", "r²SCAN relaxations of one site, in our DFT code, 2 runs (108 atoms): 50 to 76 s each on 8 vCPUs (Intel Xeon)."]}